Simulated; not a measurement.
{"material": "amorphous Sb₂₇Ge₅Te₅₆S₁₂", "nominal_atomic_percent": {"Ge": 5.0, "S": 12.0, "Sb": 27.0, "Te": 56.0}, "how_its_cells_were_made": "A learned potential (a NEP) cooled 6 melts of about 100 atoms (starting temperature 1200 K) at 0.7 K/ps, under 0.3 GPa, and another, PET-MAD, annealed them. VASP, in r²SCAN+rVV10 without spin, then relaxed each glass's atoms and volume at 0 K. The melts were cooled under a load, which was chosen to bring six trial glasses near their measured densities. So fast a quench leaves more disorder than a real glass has, and the composition may really crystallise or unmix.", "cell": "Number 1 of 6. One cell's values scatter about the glass's.", "atoms_in_the_cell": {"Ge": 5, "S": 12, "Sb": 26, "Te": 55}, "structure": {"method": "A learned potential's quench, last relaxed in r²SCAN+rVV10 by our DFT code.", "cubic_cell_side_angstrom": 14.871, "positions_angstrom": {"Ge": [[4.67, 3.52, 13.7], [2.24, 10.57, 6.27], [12.43, 6.89, 2.13], [6.92, 6.19, 6.56], [2.76, 10.07, 12.57]], "S": [[8.51, 11.59, 6.79], [7.95, 6.68, 4.68], [1.78, 9.94, 4.09], [0.41, 6.78, 5.5], [3.0, 0.33, 3.81], [4.36, 1.16, 13.47], [14.59, 7.34, 2.29], [9.98, 10.85, 10.42], [9.3, 2.09, 4.23], [11.42, 1.71, 13.85], [13.52, 13.98, 9.48], [11.44, 7.52, 4.0]], "Sb": [[5.52, 0.24, 10.19], [8.95, 9.34, 5.81], [10.21, 8.49, 9.74], [1.96, 1.29, 1.77], [11.59, 1.29, 4.69], [2.3, 2.06, 5.45], [0.55, 7.35, 7.91], [10.62, 5.36, 5.19], [9.16, 2.12, 1.78], [8.46, 11.39, 14.14], [14.41, 12.99, 14.33], [5.74, 8.52, 1.85], [13.14, 3.32, 7.63], [6.6, 0.63, 14.23], [14.41, 8.77, 4.39], [2.74, 6.8, 0.01], [13.58, 2.74, 14.38], [0.85, 13.99, 8.4], [1.4, 4.24, 11.08], [8.34, 13.25, 3.08], [4.38, 4.32, 2.34], [13.34, 11.51, 10.51], [7.63, 11.69, 9.92], [10.83, 12.19, 7.41], [12.16, 0.52, 11.73], [0.45, 12.63, 3.15]], "Te": [[8.14, 13.73, 11.83], [5.54, 6.61, 14.11], [4.38, 6.93, 11.13], [1.89, 4.15, 14.33], [8.13, 4.99, 9.86], [7.71, 3.28, 13.42], [2.47, 12.74, 1.1], [4.15, 1.37, 7.95], [8.57, 9.18, 1.15], [14.19, 0.27, 2.03], [14.13, 7.98, 13.59], [6.62, 9.97, 12.48], [1.57, 7.25, 11.28], [14.73, 0.66, 6.21], [13.38, 4.77, 12.26], [2.21, 1.36, 10.1], [7.46, 8.22, 8.2], [2.45, 10.03, 0.37], [5.07, 11.73, 3.99], [10.01, 10.93, 3.19], [10.13, 14.39, 1.19], [6.87, 5.89, 1.71], [10.1, 6.09, 14.08], [0.96, 12.01, 11.83], [4.4, 12.45, 9.89], [11.57, 12.86, 4.77], [6.49, 12.48, 0.98], [6.16, 9.24, 4.65], [4.0, 12.61, 6.39], [14.82, 0.81, 12.59], [11.98, 12.3, 12.93], [10.88, 1.51, 7.42], [1.38, 3.67, 3.14], [6.4, 1.55, 2.07], [5.25, 3.59, 4.93], [11.71, 9.46, 7.27], [4.49, 12.19, 12.7], [8.02, 3.93, 7.3], [11.78, 5.97, 7.69], [13.58, 11.13, 1.55], [6.34, 0.01, 6.09], [4.31, 5.95, 6.23], [11.57, 8.35, 14.85], [3.17, 8.58, 7.73], [4.38, 4.13, 10.93], [11.56, 4.59, 1.38], [3.25, 6.89, 2.82], [11.95, 3.2, 10.48], [13.11, 8.41, 11.05], [8.48, 7.68, 12.14], [13.06, 3.82, 4.63], [8.19, 2.33, 10.84], [14.83, 11.26, 7.34], [7.72, 14.51, 8.41], [1.3, 4.63, 8.17]]}}, "density": {"method": "The volume that VASP's r²SCAN+rVV10 gave after the learned potential's quench.", "known_error": "It was about 4% under the measured density in 32 chalcogenide glasses and films.", "g_per_cm3": 5.52}, "thermal_conductivity": {"method": "Calculated by the harmonic theory of Allen and Feldman, in r²SCAN+rVV10 without spin, by our plane-wave PAW DFT code. That relaxed the cell's atoms again at its volume, to 0.003 eV/Å, and found its force constants by perturbation theory, at 300 eV and Γ. They were interpolated to 4×4×4 wavevectors, with the long-ranged forces of the Born charges. A mode's diffusivity sums its couplings to the others by the heat flux, and we gave that sum's delta function a Gaussian's standard deviation of 0.3 meV, which is four spacings of the lower half of the modes. The modes have Bose–Einstein statistics, and the structure is frozen at every temperature. Anharmonicity, the long free paths of sound waves, any electrons' heat and a film's interfaces are left out.", "known_error": "It usually reads low, and it failed its check on changes. For about 35 chalcogenide glasses and films at room temperature, it gave a median of about 0.75 of the measured value, and 0.6 to 1.15 for eight in ten. Most bulk selenides read about 0.7, as did Ge₂Sb₂Te₅, the best-measured film, while one laboratory's films and two Te-rich glasses mostly read high. It followed the changes among bulk Ge–Ga–Se glasses, but among like tellurides it did worse than assuming none. Other temperatures are unchecked, and many such glasses soften or crystallise below 600 K.", "at_300_k_w_per_m_k": 0.16, "along_x_y_and_z_at_300_k_w_per_m_k": [0.141, 0.169, 0.171], "by_temperature_w_per_m_k": {"100 K": 0.149, "150 K": 0.156, "200 K": 0.158, "250 K": 0.16, "300 K": 0.16, "400 K": 0.161, "500 K": 0.162, "600 K": 0.162}}, "dielectric_response": {"method": "Perturbation theory in r²SCAN+rVV10 by our DFT code, on one shifted k-point, with the ions' part from the harmonic modes at Γ. One soft mode can dominate that part in a cell.", "known_error": "These weren't checked against measurements, and defect levels in a quenched cell's gap can inflate them. In 99 chalcogenide cells the electronic constant was a median 6% above that of a method in VASP, and the static one 9%. In this cell, the program warned that the k-points may be too few for this response.", "electronic_dielectric_constant": 17.6, "static_dielectric_constant": 45.6, "mean_born_charges_e": {"Ge": 2.43, "S": -2.68, "Sb": 3.85, "Te": -1.45}}, "run_times": ["r²SCAN+rVV10 relaxation, perturbation theory with a field and Allen–Feldman sums in our DFT code (98 atoms): 1,166 s on 16 vCPUs (AMD EPYC)."]}